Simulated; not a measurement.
{"formula": "Rb4OI2", "space_group": "I4/mmm", "property": "refractive index and optical absorption", "method": {"name": "r²SCAN+rVV10 by independent particles, moved to HSE06's gap, without excitons, local fields, phonons or spin–orbit coupling", "program": "dft", "known_error": "In our tests on 54 crystals with direct gaps over 1.2 eV, it missed the refractive index measured below the gap by 3% on average, while Abbe numbers were about a quarter too high, and absorption near the edge was often only half the measured."}, "notes": ["If p, d or f levels of I form a band edge, spin–orbit coupling mixes them, which can brighten a weak or forbidden transition, though not one that parity forbids, and can shrink the spread between polarisations.", "The onsets share the error of HSE06's gap. In our tests on 150 semiconductors to which it gave 1 to 4 eV, HSE06 missed the measured gap by 0.3 eV on average, and was up to about 1 eV too narrow in ionic ones.", "The remaining notes are on the crystal's structure and ground state.", "The gap in r²SCAN+rVV10 is typically 20 to 30% too narrow, by our tests."], "caution": "Some of these results are doubtful; see the notes after them.", "structure": {"cell": {"a": 5.489, "c": 18.059}, "sites": [["Rb", "4c", 0, 0.5, 0], ["Rb", "4e", 0, 0, 0.1486], ["O", "2a", 0, 0, 0], ["I", "4e", 0, 0, 0.3548]], "relaxed_in": "r²SCAN+rVV10", "starting_structure": "a calculated one from the Materials Project"}, "values": {"refractive_index_at_long_wavelengths": 1.7, "electronic_permittivity": 2.89, "refractive_index_at_589_nm": 1.76, "refractive_index_at_589_nm_by_polarisation": {"across c": 1.75, "along c": 1.77}, "birefringence_at_long_wavelengths": 0.027, "birefringence_at_589_nm": 0.024, "abbe_number": null, "onset_of_direct_absorption_at_1_per_μm_eV": 2.62, "onset_above_band_gap_eV": 0.61, "onset_of_direct_absorption_at_10_per_μm_eV": 4.98, "direct_absorption_at_589_nm_per_μm": 0.39, "efficiency_of_an_ideal_solar_cell_0.5_μm_thick_by_direct_absorption_percent": 10.9}, "ground_state": {"method": "r²SCAN+rVV10", "program": "dft", "energy_above_hull_meV_per_atom": 0, "magnetic_order": "none"}, "notes_on_the_results": {"notes": ["Every transition is moved up by 0.82 eV, which makes the least direct gap 2.02 eV, as in HSE06. That is also its band gap.", "The transition across r²SCAN+rVV10's least direct gap, at Γ, is weak: its Kane energy 2|p|²/m is 0.18 eV, as a mean over polarisations (0.27 across c and 0.00 along c). That is summed over the 2 transitions within about 0.03 eV of the lowest. No transition at that point up to 3.0 eV higher has a mean Kane energy of 1 eV.", "Direct absorption that is under 1 per μm, but can still matter in a thick piece, begins at the least direct gap of 2.02 eV.", "Some polarisation reaches 1 per μm at 2.53 eV, and at 3.65 eV all of them do, a spread of 1.12 eV. By axis, it is first reached at 3.65 eV across c and 2.53 eV along c.", "Up to 9 eV, the mean ε₂, smoothed by 0.1 eV, has peaks of 0.79 at 5.0 eV, 5.2 at 7.4 eV and 4.3 at 8.0 eV.", "Light of 589 nm lies above the direct gap, so the index there is the real part of a complex one, which we haven't tested and which can change fast with the wavelength. The mean index rises by 0.0283 from 656 to 486 nm, for an Abbe number of 26.8, which doesn't count, since the crystal absorbs at or near those wavelengths.", "Sunlight (AM1.5G) offers 14.2 mA/cm² above the band gap of 2.02 eV, of which a film 500 nm thick on a mirror, with no reflection at its front, absorbs 7.0. With only the radiative loss of a perfect absorber with that gap, a film's efficiency would be 10.9%."]}, "run_times": {"this_property": ["HSE06 single point with band energies (7 atoms, 75 k-points, bands at 2 k-points): 17 s on 16 vCPUs (Intel Xeon 6975P-C).", "r²SCAN+rVV10 single point with independent-particle optics (7 atoms, 75 k-points, 84 bands, k·p interpolation between the k-points): 48 s on 4 vCPUs (Intel Xeon).", "r²SCAN+rVV10 single point with independent-particle optics (7 atoms, 75 k-points, 1 k-point for the optics, 13 empty bands): 29 s on 4 vCPUs (Intel Xeon).", "Together these used 9.7 vCPU-minutes."]}}